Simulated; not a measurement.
{"formula": "YInO3", "space_group": "P6_3cm", "property": "point defect", "of": {"defect": "Ho on Y's site", "site": ["Y", "2a", 0, 0, 0]}, "method": {"name": "r²SCAN supercell at one k-point, searched from several starting structures in PBEsol, corrected for its size, and set against HSE06's band edges, with the energies of the states that are stable or nearly so from a larger supercell of 210 atoms, with the 4f electrons of Ho held in the core, as many as Ho³⁺ has", "program": "VASP 6.6.1, with our DFT code for the band edges and the permittivity, and pydefect 0.10.1 for the correction", "known_error": "This sort of defect wasn't checked systematically, but donors' levels deeper than 0.1 eV were 0.4 eV from measured ones on average, and anion vacancies' 0.6 eV; any level at which the 4f shell of Ho gains or loses an electron is missing, and so is any charge that needs one; formation energies were 0.5 eV off for Schottky and Frenkel pairs, nearly all in halides, and a like calculation of neutral oxygen vacancies was 0.8 eV off; those tests had no larger supercell."}, "notes": ["The 4f electrons of Ho are held in the core, so any band edge, level or trapping that they would bring is left out.", "O₂ is taken as no richer than at 1000 K and 1 bar, and all else is at 0 K.", "The remaining notes are on the crystal's structure and ground state.", "The gap in r²SCAN is typically 20 to 30% too narrow, by our tests."], "caution": "Some of these results are doubtful; see the notes after them.", "structure": {"cell": {"a": 6.288, "c": 12.27}, "sites": [["Y", "2a", 0, 0, 0], ["Y", "4b", "1/3", "2/3", 0.0356], ["In", "6c", 0.3334, 0, 0.2702], ["O", "2a", 0, 0, 0.3022], ["O", "4b", "1/3", "2/3", 0.2422], ["O", "6c", 0.3059, 0, 0.0991], ["O", "6c", 0.3622, 0, 0.4397]], "relaxed_in": "r²SCAN", "starting_structure": "a measured one from the Crystallography Open Database"}, "values": {"host_band_gap_eV": 3.57, "stable_charges": [0], "further_charges_may_be_stable": true, "transition_levels": [], "formation_energy_with_fermi_level_at_valence_band_top_eV": {"0": 0.12}, "formation_energy_with_fermi_level_in_mid_gap_eV": 0.12, "growth_for_these_energies": {"favours_the_defect": "most", "chemical_potentials_from_elements_at_0_K_eV": {"Ho": -8.22, "Y": -8.03}, "in_equilibrium_with": ["solid Y₂O₃ from the Materials Project", "solid Ho₁₉Y₁₃O₄₈ from the Materials Project"]}}, "ground_state": {"method": "r²SCAN", "program": "our DFT code", "energy_above_hull_meV_per_atom": 4, "magnetic_order": "none"}, "notes_on_the_results": {"notes": ["Charges from +2 to −2 were calculated, in a supercell of 90 atoms whose images lie 10.9 Å apart. There, at one mean-value k-point, away from Γ, VASP relaxed 45 defect structures with PBEsol, and then, with r²SCAN, the best at each charge that the defect held. A relaxation stops, often at its first step in the second functional, once it is predicted to gain under 4 meV more in the first or 8 meV in the second, and that gain is counted. One that runs out of steps may have up to 50 meV left. The size correction (after Kumagai and Oba) uses a static permittivity of 12.5 to 12.7 by axis. Each of two sites of Y had its own search through the charges. The numbers here are for the site Y1, on which the defect costs least in r²SCAN, to within 0.1 eV, in mid-gap.", "Aligned by the mean electrostatic potential, HSE06's valence-band top lies 0.69 eV below r²SCAN's, and its conduction-band bottom 0.24 eV above r²SCAN's, whose gap is 2.64 eV with the supercell's settings. Unless it is said below, a deep level stays put while those edges move, so its depth changes by that edge's shift.", "With r²SCAN, VASP also relaxed the states that are stable or nearly so in a larger supercell, of 210 atoms whose images lie 13.8 Å apart, and corrected them likewise. That changed their energies by −0.13 eV at +2, +0.01 eV at +1 with the hole trapped and 0.00 eV at 0. The results include those changes, while the structures, the relaxation that follows a capture and any other state's energy are the first cell's. Counting from the valence-band top, the first cell alone gave (+1/0) at 0.42 eV. Not all of that is settled.", "The charges' crossing (+2/0) lies 0.23 eV above the valence-band top.", "At a charge of 0, it has 7 O at 2.26 to 2.41 Å, where Y had 7 O at 2.28 to 2.43 Å. At a charge of +2, it has 7 O at 2.23 to 2.47 Å, where Y had 7 O at 2.28 to 2.43 Å, and 2 O atoms have moved 0.9 to 1.0 Å off their sites, and two O have formed a bond of 1.52 Å. At a charge of +1 the defect has the localised hole. 59% of its orbital is on one O, with 17% in all on two more O nearby. The first O's bond to In, of 2.09 Å, lengthens by 0.06 Å, its 2 bonds to Y, of 2.33 Å, lengthen by 0.08 Å, and its bond to Ho, of 2.38 Å, lengthens by 0.17 Å.", "These energies put the crystal 4 meV per atom above its competing phases of other formulas, which is within the functional's error, so it is taken as level with them, which narrows the chemical potentials' range or fixes them.", "The following capture's numbers are only for information, and aren't settled, since the energy of one of its two charges isn't. At a charge of +1 the defect can capture an electron from the conduction-band bottom, which frees 3.16 eV. The atoms then move, by 2.6 amu^½ Å in mass-weighted distance, and give 0.89 eV to phonons, so the emission peaks at 2.27 eV. Of that relaxation, 0.28 eV is the correction for the cell's size, mostly for the ions' polarisation beyond it. The motion and its forces are only those within the cell. By the forces that set off that motion, the phonons' mean energy is 47 meV, and so the Huang–Rhys factor is 19. That makes the band 0.48 eV wide at half its height in the cold, and 0.57 eV at 300 K. The two states' parabolas cross 1.4 eV up, which is the classical barrier to capture without light. Any error in HSE06's gap passes into these energies.", "The levels on the other site are only for information, and are from r²SCAN's energies in the first supercell, counted from HSE06's valence-band top. On Y2 it costs 0.01 eV more in mid-gap, and has (+1/0) at 0.43 eV.", "A hole traps itself beside it by 0.41 eV, and in the perfect crystal by 0.37 eV, so the defect hardly binds it, and the energy and levels at a charge of +1 aren't counted. Whether a charge more positive than 0 is stable isn't known, since that turns on an energy that this method can't give.", "These numbers aren't settled, and are only for information. With the Fermi level at the valence-band top, the formation energy came out at −0.35 eV at a charge of +2 and −0.29 eV at +1. A localised carrier's energy is from an orbital of the distorted cell without it, and moves with its band edge from r²SCAN to HSE06. Counted from the valence-band top, the runs put the level (+2/+1) at 0.06 eV and the level (+1/0) at 0.41 eV.", "An electron that might trap itself beside it wasn't sought. This Ho has no valence electron left to give once the defect's charge is 0, so at +2 the further holes are on the host's atoms. Only the nearest neighbours are listed, so longer bonds may be left out. An element's sites are numbered in the order in which the structure lists them. HSE06 often makes so wide a gap too narrow, by a few tenths of an eV or, in the widest, by over 2 eV, so levels may lie further from one edge or both than is given, and one just inside the true gap may be missed. The edges' error also passes into the formation energies of charged states, and of those with a shallow or localised carrier.", "The remaining notes are on the crystal's structure and ground state.", "Learned potentials relaxed some other structures of this formula and put them higher, and DFT didn't calculate them, so one may still be lower."]}, "run_times": {"this_property": ["Our DFT code, r²SCAN single point (30 atoms, 32 k-points): 22 s on 4 vCPUs (Intel Xeon 6975P-C).", "Our DFT code, HSE06 single point with band energies (30 atoms, 32 k-points, bands at 3 k-points): 97 s on 16 vCPUs (AMD EPYC).", "Our DFT code, r²SCAN single point with band energies (30 atoms, 75 k-points, bands at 4 k-points): 42 s on 4 vCPUs (Intel Xeon Platinum 8488C).", "Our DFT code, r²SCAN DFPT Γ-point phonons, permittivity and Born charges with their ground state (30 atoms, 75 k-points, further k-points of its own for the field's response): 14 min on 4 vCPUs (Intel Xeon Platinum 8375C).", "pydefect, finite-size charge corrections, 53 runs: 2 to 7 s each on 4 vCPUs, summing to 2.5 min.", "Its runs, timed or not, include those on the perfect crystal, and any on an element, but not those behind its hull of competing phases."]}}